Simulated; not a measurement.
{"step": "MoO2Cl* → MoOCl* + O*", "face": "Mo(111)", "about": "Part of a network of reactions for the thermal atomic layer deposition of Mo on itself. The slab was cut from the crystal at rev-vdW-DF2's lattice (a = 3.149 Å), and is 9.7 Å thick, with its lowest 50% of atoms held. In rev-vdW-DF2 its surface energy is 8% above that of the lowest face that was tried, (110). In rev-vdW-DF2's tests of this slab with Cl, CO and an adatom, a finer k-mesh than the energies' moved an energy of adsorption by up to 0.03 eV (1.5%), a wider cell (where the site was the same) by 0.010 eV (0.6%), and more held layers by 0.06 eV (3.7%), where the percentages are of those energies' mean size.", "method": "Plane-wave PAW DFT in our DFT code. rev-vdW-DF2 made the structures and vibrations, from starts that learned potentials proposed, and r²SCAN+rVV10, optB88-vdW and RPBE are single points on those structures. optB88-vdW is close kin to rev-vdW-DF2, so their agreement shows little, and RPBE has no dispersion, so it binds large fragments too weakly. A star marks what is adsorbed. Each fragment is alone in its cell on a clean face, where a film that grows is crowded and rough. Energies are electronic, with no zero-point energy unless they say so. The slab is Mo84, with its lowest 42 atoms held, in a cell of 1.20 nm² by 25 Å, with a dipole correction. Its k-mesh is 2×2 shifted for structures and 3×3 shifted for energies, which are extrapolated from a Gaussian smearing of 0.2 eV. Each energy had a search for lower electronic states. rev-vdW-DF2's also tested for a magnet, and the other methods have spin only where it found one. Wavenumbers are with the slab held still, so by the reduced mass the stretch of a bond to one of its atoms is too low, by up to about half where that atom is much the lighter. Reactants and products are each at their lowest found, and apart, from runs that aren't among those timed here. Atoms count as bonded within 1.22 times the sum of their covalent radii plus 0.1 Å, and hollows of different stacking aren't told apart.", "search": "The learned potential PET-MAD began 18 scans and 40 guesses with the bonds half made, and refined the lowest, which it also tried at 24 other places. Another learned potential climbed from 32 copies of the lowest tops. DFT tried 3 of the lowest paths, and a lower one may exist. Moves between sites and conformers are taken to be faster than the step. One calculator jumped between all these structures, which is the likely cause of any warning on its trajectory's energy.", "known_errors": ["Against 15 barriers of small molecules on Ru, Rh, Ir and NiAl, derived from measurements (three are those of functionals that match molecular beams, one of them RPBE), the mean absolute error was 0.41 eV (46% of the mean size) in rev-vdW-DF2, 0.50 (55%) in r²SCAN+rVV10, 0.35 (39%) in optB88-vdW and 0.16 (18%) in RPBE. On average rev-vdW-DF2 put the 7 from the gas 0.56 eV (77%) too low, the 5 splittings on the surface 0.29 eV (31%) too low and the 3 recombinations 0.28 eV (22%) too high. In rev-vdW-DF2, 29 differences between them of over 0.2 eV (0.87 on average) were 58% off, and 86% had the right sign. So rev-vdW-DF2 missed our pass mark (0.2 eV and 25%, with differences under 50% off and 85% right in sign). RPBE met it. Trends between faces are barely tested. No measured case had a halogen, a precursor or a large ligand, or was on Mo or a silicide.", "In all 26 whole reactions that were checked against tabulated enthalpies (of metal halides, carbonyls and RuO₄), all four methods put the way from the gaseous precursor to the film too far uphill, by a mean 1.6 to 1.9 eV a molecule (47% to 57% of the mean size). Their spread doesn't show this error, and how it's shared among the steps is unknown.", "A random 162 steps were searched again on PET-MAD alone, about three times as hard and from another seed. In rev-vdW-DF2 its top was over 0.1 eV lower (about 14% of a typical barrier) in 24, and that much higher in 11. Only 10 of the lower ones were converged saddles that lead to the products, and those were at most 0.5 eV lower.", "As a test of the program alone, VASP made r²SCAN+rVV10 single points on the same structures for 1099 steps of smaller fragments without spin. Its barriers differed from our DFT code's by a mean 0.004 eV (0.6% of their mean size), and by at most 0.03."], "outcome": "The top is a saddle that was converged on DFT's forces, with a negative curvature along its mode. DFT relaxations from its two sides gave the structures before and after it. Those could stop at 0.05 eV/Å, so either may be a shelf and no true minimum.", "top_above_the_reactants_eV": {"rev-vdW-DF2": 0.93, "r²SCAN+rVV10": 1.08, "optB88-vdW": 0.89, "RPBE": 0.63, "range": "0.45 eV, 51% of their mean size (0.19 eV without RPBE)"}, "reaction_energy_eV": {"rev-vdW-DF2": 0.34, "r²SCAN+rVV10": 0.4, "optB88-vdW": 0.35, "RPBE": 0.42, "range": "0.08 eV, 21% of their mean size (0.06 eV without RPBE)", "signs": "agree"}, "rates": {"about": "By transition-state theory, at kT/h over the highest in free energy of the top and the two sides, with no tunnelling, diffusion or count of equivalent paths. Where two fragments meet, a constant is per site, and is to be multiplied by both coverages. The adsorbate's atoms vibrate harmonically on a rigid slab, with imaginary modes and those under 50 cm⁻¹ raised to that, which understates the entropy of what is loosely bound.", "°C": [200, 300, 400], "forward": {"rev-vdW-DF2_zero_point_change_to_the_top_eV": -0.02, "rev-vdW-DF2_prefactor_over_the_top_at_300_°C_per_s": "2.2e+13", "log10_rate_constant_per_s": {"rev-vdW-DF2": [3.6, 5.3, 6.5], "r²SCAN+rVV10": [2.1, 4.1, 5.5], "optB88-vdW": [4.1, 5.7, 6.9], "RPBE": [6.8, 8.0, 8.8], "range": [4.7, 3.9, 3.3], "range_without_RPBE": [2.0, 1.6, 1.4]}}, "backward": {"rev-vdW-DF2_zero_point_change_to_the_top_eV": 0.0, "rev-vdW-DF2_prefactor_over_the_top_at_300_°C_per_s": "8.6e+12", "log10_rate_constant_per_s": {"rev-vdW-DF2": [6.6, 7.7, 8.5], "r²SCAN+rVV10": [5.7, 7.0, 7.9], "optB88-vdW": [7.2, 8.2, 8.9], "RPBE": [10.6, 11.1, 11.4], "range": [4.9, 4.1, 3.5], "range_without_RPBE": [1.5, 1.2, 1.0]}}}, "in_rev-vdW-DF2": {"apart": {"MoO2Cl*": "Mo to 7 Mo; Cl to 1 Mo; O to 2 Mo (×2)", "MoOCl*": "Mo to 7 Mo; Cl to 1 Mo; O to 2 Mo", "O*": "O to 4 Mo"}, "along_the_path": {"before": {"eV_against_the_top_on_the_structures_mesh": -0.49, "parting_Mo1–O4_Å": 2.02, "bonded": "Mo to 7 Mo; Cl to 1 Mo; O to 2 Mo; O to 1 Mo"}, "top": {"eV_against_the_top_on_the_structures_mesh": 0.0, "parting_Mo1–O4_Å": 3.33, "bonded": "Mo to 7 Mo; Cl to 1 Mo; O to 2 Mo; O to 1 Mo"}, "after": {"eV_against_the_top_on_the_structures_mesh": -0.72, "parting_Mo1–O4_Å": 4.08, "bonded": "Mo to 7 Mo; Cl to 1 Mo; O to 2 Mo (×2)"}}, "at_the_top": {"bonds_to_the_slab_Å": {"Mo1–Mo(s)": [2.53, 2.63, 2.85, 2.85, 2.99, 3.09, 3.17], "Cl2–Mo(s)": [2.47], "O3–Mo(s)": [2.05, 2.12], "O4–Mo(s)": [1.72]}, "own_bonds_Å": {"Mo1–Cl2": 2.42, "Mo1–O3": 1.96}, "bader_charge_e": -1.88, "bader_charges_e": {"Mo1": 0.62, "Cl2": -0.58, "O3": -1.07, "O4": -0.85}, "work_function_eV": {"clean": 4.27, "with_it": 4.75}, "d_band_centre_of_the_bonded_atoms_when_clean_eV": -0.17, "largest_move_of_a_slab_atom_Å": 0.38, "wavenumbers_cm-1": "23i 55 114 128 137 171 190 297 307 417 531 823", "structure_Å": "Mo1 0.00 0.00 1.01; Cl2 1.95 -0.03 2.43; O3 -1.88 -0.49 1.24; O4 -0.94 3.04 1.96; Mo(s) 0.08 -0.07 -1.53; Mo(s) 0.92 -2.52 -0.67; Mo(s) 1.77 1.86 -0.71; Mo(s) -2.50 0.41 -0.58; Mo(s) 2.64 -0.59 0.12; Mo(s) -1.63 -2.13 0.04; Mo(s) -0.74 2.44 0.36"}}, "run_times": ["a search for a fragment's poses with the learned potential PET-MAD (88 atoms): 877 s on 16 vCPUs (Intel Xeon).", "a search for a step's saddles with the learned potential PET-MAD (88 atoms): 1,292 s on 16 vCPUs (Intel Xeon).", "rev-vdW-DF2 search for a saddle and its ends in our DFT code, with the learned potential PET-MAD choosing the steps (88 atoms): 2,369 s on 16 vCPUs (Intel Xeon).", "rev-vdW-DF2 relaxation of a slab in our DFT code (84 atoms): 71 s on 16 vCPUs (Intel Xeon).", "rev-vdW-DF2 single point on a slab in our DFT code, with a search for lower electronic states, 3 runs (84 to 88 atoms): 55 to 929 s each on 16 vCPUs (AMD EPYC, Intel Xeon).", "r²SCAN+rVV10 single point on a slab in our DFT code, with a search for lower electronic states, 2 runs (84 to 88 atoms): 183 to 189 s each on 16 vCPUs (AMD EPYC).", "optB88-vdW single point on a slab in our DFT code, with a search for lower electronic states, 2 runs (84 to 88 atoms): 81 to 176 s each on 16 vCPUs (Intel Xeon).", "RPBE single point on a slab in our DFT code, with a search for lower electronic states, 2 runs (84 to 88 atoms): 62 to 168 s each on 16 vCPUs (AMD EPYC, Intel Xeon).", "searches for saddles and their ends with a learned potential, and not DFT (88 atoms): 20 s on one shared H100.", "rev-vdW-DF2 force constants of an adsorbate by finite differences in our DFT code (88 atoms): 682 s on 16 vCPUs (AMD EPYC)."]}